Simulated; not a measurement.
{"formula": "KSn2(PO4)3", "space_group": "R-3c", "property": "band gap", "method": {"name": "HSE06, without phonons or spin–orbit coupling, but for the values that name the coupling", "program": "dft", "known_error": "In our tests on crystals other than halides to which it gave 4 to 6 eV, HSE06 missed 14 measured band gaps by 0.4 eV on average, nearly always too narrow, and 28 edges of absorption by as much, either way."}, "notes": ["The change that spin–orbit coupling makes to the gap is from HSE06 made self-consistent with it."], "caution": "The crystal's structure or ground state is in some doubt; see the notes after the results.", "values": {"band_gap_eV": 5.34, "gap_type": "direct", "valence_top_at": "Γ", "conduction_bottom_at": "Γ", "least_direct_gap_eV": 5.34, "band_gap_with_spin_orbit_eV": 5.34, "least_direct_gap_with_spin_orbit_eV": 5.34}, "structure": {"cell": {"a": 8.552, "c": 23.658}, "sites": [["K", "6b", 0, 0, 0], ["Sn", "12c", 0, 0, 0.1513], ["P", "18e", 0.2883, 0, 0.25], ["O", "36f", 0.0252, 0.1944, 0.9035], ["O", "36f", 0.0556, 0.2188, 0.1984]], "relaxed_in": "r²SCAN", "starting_structure": "a calculated one from the Materials Cloud three-dimensional crystals database, as copied in the data set Massive Atomic Diversity"}, "ground_state": {"method": "r²SCAN", "program": "dft", "energy_above_hull_meV_per_atom": 8, "band_gap_eV": 4.16, "band_gap_with_spin_orbit_eV": 4.17, "magnetic_order": "none"}, "notes_on_the_results": {"notes": ["The remaining notes are on the crystal's structure and ground state.", "The crystal lies 8 meV per atom above another structure of this formula, a measured one (COD 2230978) in space group R-3."]}, "run_times": {"this_property": ["HSE06 single point with band energies (36 atoms, 16 k-points, bands at 2 k-points): 35 s on 16 vCPUs (AMD EPYC).", "HSE06 single point (36 atoms, 2×2×2 k-mesh): 12 s on 16 vCPUs (AMD EPYC).", "HSE06+SOC single point (36 atoms, 2×2×2 k-mesh): 87 s on 16 vCPUs (AMD EPYC).", "Together these used 36 vCPU-minutes."]}}